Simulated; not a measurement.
{"film": "amorphous SiBCN with 8% H", "gas": "NH₃", "method": "Plane-wave PAW DFT in VASP 6.6.1, at Γ, in fixed periodic cells with one neutral molecule or atom of the gas. The learned potential PET-MAD-S 1.6, with D3, proposed the sites and paths, and chose the optimiser's steps. Any structure here was then relaxed on r²SCAN+rVV10's own forces, with a cutoff of 400 eV and VASP's standard PAW datasets for most non-metals. Those settings also gave the vibrations, and leave multiple bonds such as N₂'s about 1% too long. Energies are single points at those structures, with more accurate datasets and a cutoff of 600 eV, in r²SCAN+rVV10, rev-vdW-DF2, PBE0-D3(BJ) and r²SCAN. The last lacks long-range dispersion, and any of them may prefer another site or path than the first's. Spin is assumed to be absent. Energies have no zero-point or thermal term, unless they say so.", "cells": "The film is modelled by 5 periodic cells, with no surface, which were chosen from 12 for a low energy and a wide gap. Each was built from chosen groups, with no dangling bond, by Wooten, Winer and Weaire's bond switching on our own rough springs, at a chosen 2.3 g/cm³, so its chemistry is assumed, and a deposited film has more defects. The learned potential PET-MAD-S 1.6 then relaxed each, with or without a brief anneal, and kept whichever of 20 or more local disturbances lowered it, and r²SCAN+rVV10 relaxed it to zero stress. Relaxing them broke a few bonds in four of the five, so their gaps may be those of defects. This case tried 5 of them, with their atoms relaxed again in VASP.", "check_against_measurements": "This case has no verdict of its own. r²SCAN+rVV10's medians, with zero-point energy, were compared with measurements by marks that were set beforehand. Plain, melt-quenched amorphous SiO₂ passes, against silica glass. For He, Ne, H₂, O₂, Ar and N₂ the barriers to diffusion are off by 0.11 eV (14%) on average, and the permeabilities, at 200 to 1,000 °C, by a factor of 5. With Kr too, the permeabilities' activation energies are off by 0.16 eV (19%). Ar's barriers are too high, and O₂'s and N₂'s too low. SiO₂ of ordinary density that was built by bond switching is too open: its permeabilities are about 30 times too high, and their activation energies just miss their mark of 25%. A looser set of four barriers to diffusion, whose real films may differ from these cells, is off by 44%, and misses its mark of 35%. He's in amorphous ZrSiO₄ is within 1%, and water's is too low by under 10% in SiO₂ and by about a quarter in porous SiCOH, but H₂'s in hydrogenated carbon is six times too high. Against membranes that probably have pores or defects, with no mark, the activation energies of He and H₂ in SiC:H are six to eight times too high, and in the most methylated SiCOH, He's is about 20% too high and CO₂'s a third of the measured one. So a deposited film may pass a gas far more easily than these cells do.", "known_errors": "These are of the barrier to permeation in r²SCAN+rVV10, with percentages of the values' mean size. A case's cells scatter by 0.42 eV (37%) on average, as a standard deviation, so a median of five is itself rough. In cells of 22 films, nearly all of light elements, eight k-points or single points in a second code (our DFT code) each moved it by under 0.01 eV (under 1%) on average. Relaxing at the final settings moved it by 0.02 eV (1%), mostly through one cell that fell by a fifth. In the learned potential, eight copies of the cell with one molecule lowered it by 0.04 eV (3%) on average, and by up to 0.12 eV, in the 20 that converged. A harder search from another seed gave the same value, to 0.03 eV, in 24 of 28 cells, a lower one in two, a higher one in one, and no path in one. ", "film_alone": {"atoms_in_a_cell": {"Si": 28, "B": 24, "N": 54, "C": 8, "H": 10}, "density_g_per_cm3": 2.39, "median_gap_at_Γ_eV": {"r²SCAN+rVV10": 2.67, "rev-vdW-DF2": 2.27, "PBE0-D3(BJ)": 4.09, "r²SCAN": 2.69}}, "definitions": "A cell's path is the lowest that was found on which the gas can go on without end, in any one direction, through the periodic film. A window is a narrow place between two voids, and a top is a maximum of the energy along a path. The barrier to permeation is the highest top's energy minus the free gas's, and is negative where the whole path lies below that. The barrier to diffusion is that top's energy minus the cell's lowest site's, for a gas that has come to equilibrium among the sites. The gas has to stay whole, with no new covalent bond, though it may bind to a metal's ion, and H₂O, NH₃, HF and H₂ to any cation. Nothing here includes pinholes, cracks, grain boundaries, pores wider than a cell or transport after a reaction, any of which can carry far more in a real film. The potential searched the windows, dropping any hop in which the gas reacts, and it alone shows that a path joins up. DFT converged those of its tops that could be the highest, and their rivals, and then relaxed to both sides of the highest. A ring is a loop of the film's bonds at that top. The gas is followed in straight lines from the top to the minima on both sides, and may cross the smallest ring well before or after the top, which counts only if that ring is still whole. A larger ring is also named if one was found around the gas at the top. A top's lowest vibration is taken for the one along the path, and is left out. The gas's vibrations are harmonic, with the film held. One whose force constant is negative or under 0.05 eV/Å² is listed as soft, and is raised to that wherever it's used. The film's strain energy is that of its atoms as they stand, with the gas taken away, minus the relaxed film's. Two of the film's atoms count as bonded up to 0.33 Å beyond their covalent radii's sum, but not a metal to a metal, Si or Ge, nor two cations that only share an edge. A bond is listed as broken or made only if their distance also changes by more than 0.5 Å.", "cells_with_a_value": 5, "doubts": ["Some of these results are doubtful; see the notes after them."], "median_barrier_to_permeation_eV": {"r²SCAN+rVV10": 0.6, "rev-vdW-DF2": 0.71, "PBE0-D3(BJ)": 0.51, "r²SCAN": 0.87}, "methods_with_dispersion_agree_on_that": {"on_the_sign": true, "spread_eV": 0.2, "as_a_percent_of_r²SCAN+rVV10's": 33}, "median_barrier_to_diffusion_eV": {"r²SCAN+rVV10": 2.63, "rev-vdW-DF2": 2.69, "PBE0-D3(BJ)": 2.71, "r²SCAN": 2.63}, "r²SCAN+rVV10's_medians_with_the_gas's_zero-point_energy_eV": {"permeation": 0.7, "diffusion": 2.58}, "rough_permeability": {"about": "By transition-state theory at each cell's highest top alone: (kT/h) × (q_top/q_gas) × exp(−E/kT) × L²/(3V) ÷ RT. E is the barrier to permeation with no zero-point energy, L the path's repeat and V the cell's volume. q_top is the partition function of the gas's vibrations there, less the lowest, and q_gas the free ideal gas's in a unit volume, both from the bottoms of their wells. Every method takes r²SCAN+rVV10's vibrations. For a dilute gas, the flux through a film is this times the difference in pressure, divided by the thickness. It leaves out other paths and tops, tunnelling, the film's own motion and any change in the film on heating. It's therefore uncertain by a power of ten at best, and by many where the barrier is high, the film is cold or the cells differ. At 25 °C the median cell's lowest site would be half full at about 1e-8 Pa, above which the gas isn't dilute and this may not hold.", "median_log10_of_mol_per_m_s_Pa": {"25 °C": {"r²SCAN+rVV10": -27.3, "rev-vdW-DF2": -29.1, "PBE0-D3(BJ)": -25.7, "r²SCAN": -32.0}, "200 °C": {"r²SCAN+rVV10": -23.0, "rev-vdW-DF2": -24.2, "PBE0-D3(BJ)": -22.0, "r²SCAN": -26.0}, "400 °C": {"r²SCAN+rVV10": -20.8, "rev-vdW-DF2": -21.6, "PBE0-D3(BJ)": -20.1, "r²SCAN": -22.9}}, "r²SCAN+rVV10's_in_each_cell": {"25 °C": [-26.3, -19.1, -44.8, -58.1, -27.3], "200 °C": [-22.4, -17.8, -34.2, -42.5, -23.0], "400 °C": [-20.4, -17.0, -28.8, -34.5, -20.8]}}, "by_cell": {"cell 1": {"search": "The potential tried 72 windows and relaxed 79 hops among 66 sites, in 51,985 force calls. The path repeats after 11.1 Å. DFT was run at 1 of its 9 tops, and at 1 of rival paths.", "highest_top": {"energy_above_the_free_gas_eV": {"r²SCAN+rVV10": 0.53, "rev-vdW-DF2": 0.67, "PBE0-D3(BJ)": 0.46, "r²SCAN": 0.8}, "r²SCAN+rVV10": {"it_is": "a structure that was relaxed across the path, where the energy was still rising", "zero-point_energy_above_the_free_gas's_eV": 0.12, "gas's_wavenumbers_per_cm": [190, 290, 440, 510, 690, 1030, 1600, 1640, 3380, 3550, 3590], "gas's_bonds_Å": [1.014, 1.016, 1.017], "nearest_contacts_Å": "N···H 1.63, H···N 1.81, H···H 2.35, H···B 2.38, H···N 2.39, H···N 2.40", "gas's_Bader_charge": 0.04, "from_its_centre_to_the_untouched_film's_nearest_atom_Å": 1.35, "film's_largest_move_Å": "N 0.38", "film's_strain_energy_eV": 0.51, "film's_bonds_changed": "none", "gas's_atoms_from_its_centre_Å": "N 0.04 -0.02 0.04; H -0.82 0.08 0.57; H -0.06 -0.67 -0.74; H 0.34 0.87 -0.34", "film's_atoms_within_4_Å_of_that_centre": "H 1.43 -0.38 0.80; H 0.81 1.25 1.93; N 2.48 -0.35 0.70; B -2.09 0.26 -1.57; N -2.40 0.52 1.33; N -2.41 -1.04 -0.96; N -2.52 1.51 -0.93; Si 2.67 -1.51 -0.61; N 1.73 1.69 1.99; N 1.66 -1.54 -2.18; N -1.44 0.30 -2.85; Si -3.11 -0.84 0.56; B 2.82 0.92 1.36; B -1.86 -2.33 -1.33; B -2.85 1.57 0.46; N -0.99 -2.21 -2.48; B -1.20 -1.04 -3.35; Si 0.58 -2.79 -2.75"}}, "barrier_to_diffusion_eV": {"r²SCAN+rVV10": 2.41, "rev-vdW-DF2": 2.37, "PBE0-D3(BJ)": 2.4, "r²SCAN": 2.41}, "the_step_across_that_top_in_r²SCAN+rVV10": {"gas's_move_Å": 0.1, "film's_largest_move_Å": 0.2, "top_above_the_minima_on_its_two_sides,_at_the_relaxations'_settings_eV": [1.06, 1.07]}}, "cell 2": {"search": "The potential tried 71 windows and relaxed 93 hops among 48 sites, in 63,849 force calls. The path repeats after 11.1 Å. DFT was run at 2 of its 3 tops, and at 14 of rival paths. It found a dip beside the highest, and so searched on beyond that.", "highest_top": {"energy_above_the_free_gas_eV": {"r²SCAN+rVV10": 0.14, "rev-vdW-DF2": 0.24, "PBE0-D3(BJ)": 0.16, "r²SCAN": 0.4}, "r²SCAN+rVV10": {"it_is": "a converged saddle", "zero-point_energy_above_the_free_gas's_eV": 0.1, "gas's_wavenumbers_per_cm": [180, 250, 320, 410, 490, 1060, 1620, 1640, 3420, 3520, 3610], "gas's_bonds_Å": [1.011, 1.02, 1.021], "nearest_contacts_Å": "N···H 1.84, H···H 1.88, H···N 2.15, H···B 2.20, H···N 2.37, H···B 2.44", "gas's_Bader_charge": 0.0, "from_its_centre_to_the_untouched_film's_nearest_atom_Å": 1.65, "film's_largest_move_Å": "H 0.48", "film's_strain_energy_eV": 0.22, "film's_bonds_changed": "none", "gas's_atoms_from_its_centre_Å": "N -0.06 0.00 -0.02; H 0.21 0.90 0.38; H 0.08 -0.70 0.71; H 0.58 -0.21 -0.77", "film's_atoms_within_4_Å_of_that_centre": "H -1.61 0.56 0.81; H 1.45 -1.83 -0.35; N -1.82 0.79 1.78; N 1.37 -2.15 -1.30; B 1.91 0.60 -2.32; N 2.22 1.67 -1.40; B 1.41 2.69 -0.75; H -1.70 -2.76 -0.08; N -0.59 2.98 1.17; B -1.33 2.10 2.15; N 0.04 3.10 -1.15; Si -0.16 -2.76 -1.88; N -0.90 -1.58 -3.00; Si -1.02 0.14 -3.41; N -1.02 -3.37 -0.54; C 0.83 0.70 -3.46; B -0.86 3.56 -0.16; B 2.29 -1.76 -2.32; Si -2.74 -0.53 2.49; N 2.98 -0.44 -2.42; N -3.07 -2.00 1.60"}}, "barrier_to_diffusion_eV": {"r²SCAN+rVV10": 1.54, "rev-vdW-DF2": 1.56, "PBE0-D3(BJ)": 1.54, "r²SCAN": 1.53}, "the_step_across_that_top_in_r²SCAN+rVV10": {"gas's_move_Å": 2.5, "film's_largest_move_Å": 0.4, "smallest_ring_found_that_the_gas_passes_through": "Si₄B₅N₉", "top_above_the_minima_on_its_two_sides,_at_the_relaxations'_settings_eV": [0.0, 0.88]}}, "cell 3": {"search": "The potential tried 72 windows and relaxed 73 hops among 47 sites, in 45,127 force calls. The path repeats after 11.2 Å. DFT was run at 1 of its 7 tops, and at 7 of rival paths.", "highest_top": {"energy_above_the_free_gas_eV": {"r²SCAN+rVV10": 1.58, "rev-vdW-DF2": 1.75, "PBE0-D3(BJ)": 1.5, "r²SCAN": 1.86}, "r²SCAN+rVV10": {"it_is": "a converged saddle", "zero-point_energy_above_the_free_gas's_eV": 0.15, "gas's_wavenumbers_per_cm": [310, 410, 460, 580, 650, 1110, 1640, 1720, 3430, 3530, 3620], "gas's_bonds_Å": [1.01, 1.014, 1.017], "nearest_contacts_Å": "H···N 1.84, H···H 1.89, H···H 1.91, H···N 2.03, H···N 2.04, H···B 2.27", "gas's_Bader_charge": -0.02, "from_its_centre_to_the_untouched_film's_nearest_atom_Å": 1.67, "film's_largest_move_Å": "H 0.77", "film's_strain_energy_eV": 0.67, "film's_bonds_changed": "none", "gas's_atoms_from_its_centre_Å": "N 0.04 0.00 0.05; H -0.67 -0.71 0.16; H -0.48 0.86 -0.06; H 0.54 -0.21 -0.81", "film's_atoms_within_4_Å_of_that_centre": "H -1.18 0.22 1.73; H 0.65 2.10 -0.97; N -1.79 1.00 1.48; N 2.50 -0.47 -0.32; B 2.00 -1.43 0.74; N -1.42 -2.26 -0.50; N 1.43 2.31 -0.36; B -0.06 -2.76 -0.68; N -2.66 -0.17 -1.04; B -2.10 -1.40 -1.45; C 0.98 -2.69 0.57; B -2.91 0.47 0.57; Si 2.80 1.31 -0.52; Si -1.21 2.32 2.37; N 2.76 -1.36 1.96; N -1.21 -2.83 2.19; N 0.18 1.75 3.34; Si 1.13 3.55 0.78; B 0.16 -3.31 1.97; N -3.57 -0.67 1.38; N -0.50 3.58 1.43; Si -1.89 -3.36 0.67; H 0.00 0.89 3.86; Si 3.52 -0.74 -1.66"}}, "barrier_to_diffusion_eV": {"r²SCAN+rVV10": 2.63, "rev-vdW-DF2": 2.69, "PBE0-D3(BJ)": 2.71, "r²SCAN": 2.63}, "the_step_across_that_top_in_r²SCAN+rVV10": {"gas's_move_Å": 4.5, "film's_largest_move_Å": 0.8, "smallest_ring_found_that_the_gas_passes_through": "Si₃B₄CN₆", "top_above_the_minima_on_its_two_sides,_at_the_relaxations'_settings_eV": [2.17, 1.8]}}, "cell 4": {"search": "The potential tried 72 windows and relaxed 81 hops among 71 sites, in 55,820 force calls. The path repeats after 11.2 Å. DFT was run at 3 of its 32 tops, and at 4 of rival paths.", "highest_top": {"energy_above_the_free_gas_eV": {"r²SCAN+rVV10": 2.39, "rev-vdW-DF2": 2.36, "PBE0-D3(BJ)": 2.29, "r²SCAN": 2.71}, "r²SCAN+rVV10": {"it_is": "a converged saddle", "zero-point_energy_above_the_free_gas's_eV": 0.14, "gas's_wavenumbers_per_cm": [250, 310, 410, 470, 560, 1240, 1570, 1650, 3470, 3590, 3670], "gas's_bonds_Å": [1.005, 1.01, 1.019], "nearest_contacts_Å": "H···N 1.93, H···H 1.96, H···N 2.10, H···B 2.24, H···N 2.27, H···B 2.33", "gas's_Bader_charge": -0.02, "from_its_centre_to_the_untouched_film's_nearest_atom_Å": 1.47, "film's_largest_move_Å": "H 2.58", "film's_strain_energy_eV": 1.28, "film's_bonds_changed": "none", "gas's_atoms_from_its_centre_Å": "N 0.01 0.07 0.01; H -0.71 -0.17 -0.64; H 0.85 -0.40 -0.32; H -0.27 -0.46 0.82", "film's_atoms_within_4_Å_of_that_centre": "Si 0.96 1.25 1.86; H 1.02 -0.36 -2.27; N 0.90 -0.42 2.36; N 0.08 -0.12 -2.59; N -1.87 -1.94 0.19; N 2.19 1.57 0.60; N -0.69 1.88 1.91; Si -0.42 1.48 -2.32; B -2.57 1.24 -0.58; N 1.00 2.24 -1.64; B -1.85 -1.85 1.59; B -2.86 -1.14 -0.56; C -3.09 0.42 0.38; B 2.12 2.25 -0.70; Si -2.27 1.07 1.95; Si -1.02 -1.40 -2.67; Si 1.20 -2.14 2.04; N -2.03 1.91 -1.60; N 0.62 -3.10 0.70; Si -0.80 -3.19 -0.30; C -1.97 -0.68 2.63; N -0.29 -2.81 -1.96; N -2.62 -1.21 -2.03; Si -0.35 -0.77 3.56; H -0.74 2.77 2.41; N 2.56 -2.86 -0.83; H 1.34 2.79 -2.44"}}, "barrier_to_diffusion_eV": {"r²SCAN+rVV10": 3.61, "rev-vdW-DF2": 3.5, "PBE0-D3(BJ)": 3.73, "r²SCAN": 3.64}, "the_step_across_that_top_in_r²SCAN+rVV10": {"gas's_move_Å": 0.7, "film's_largest_move_Å": 1.0, "top_above_the_minima_on_its_two_sides,_at_the_relaxations'_settings_eV": [0.57, 1.23]}}, "cell 5": {"search": "The potential tried 74 windows and relaxed 55 hops among 40 sites, in 46,999 force calls. The path repeats after 11.0 Å. DFT was run at 2 of its 5 tops, and at 4 of rival paths.", "highest_top": {"energy_above_the_free_gas_eV": {"r²SCAN+rVV10": 0.6, "rev-vdW-DF2": 0.71, "PBE0-D3(BJ)": 0.51, "r²SCAN": 0.87}, "r²SCAN+rVV10": {"it_is": "a converged saddle", "zero-point_energy_above_the_free_gas's_eV": 0.11, "gas's_wavenumbers_per_cm": [200, 280, 390, 460, 650, 1070, 1590, 1640, 3340, 3500, 3580], "gas's_bonds_Å": [1.016, 1.019, 1.023], "nearest_contacts_Å": "N···H 1.99, H···N 2.27, H···C 2.28, H···B 2.43, H···N 2.50, H···Si 2.59", "gas's_Bader_charge": 0.01, "from_its_centre_to_the_untouched_film's_nearest_atom_Å": 1.44, "film's_largest_move_Å": "H 0.75", "film's_strain_energy_eV": 0.53, "film's_bonds_changed": "none", "gas's_atoms_from_its_centre_Å": "N 0.01 0.05 0.04; H -0.80 -0.49 0.33; H -0.17 0.49 -0.85; H 0.77 -0.64 -0.06", "film's_atoms_within_4_Å_of_that_centre": "H -1.20 1.42 0.83; B -0.34 -1.83 -1.87; N -0.86 1.96 1.61; B 0.66 1.98 1.67; N 0.93 -1.21 -2.25; N 0.37 -1.73 2.16; N 1.34 1.00 2.50; Si 0.29 -0.28 3.07; N -1.60 -1.30 -2.44; C 2.05 -2.52 0.04; N 1.83 1.63 -2.15; Si 1.20 0.31 -3.04; H 2.56 1.44 -1.47; N -0.32 -3.14 -1.06; Si 2.32 -2.11 -1.72; B -1.27 1.62 2.94; B 0.91 -3.53 -0.29; N -0.36 0.92 -3.55; Si 2.07 -2.38 1.93; N -1.42 0.26 3.42; C 1.25 3.43 1.55; B -0.45 -2.75 2.83"}}, "barrier_to_diffusion_eV": {"r²SCAN+rVV10": 3.11, "rev-vdW-DF2": 3.07, "PBE0-D3(BJ)": 3.09, "r²SCAN": 3.12}, "the_step_across_that_top_in_r²SCAN+rVV10": {"gas's_move_Å": 4.1, "film's_largest_move_Å": 0.8, "smallest_ring_found_that_the_gas_passes_through": "Si₅B₂C₂N₅", "larger_ring_found_around_the_gas_at_the_top": "Si₆B₃C₂N₇", "top_above_the_minima_on_its_two_sides,_at_the_relaxations'_settings_eV": [1.91, 1.11]}}}, "notes_on_the_results": {"doubts": ["The gas broke up or bonded to the film in 60 of the learned potential's 920 relaxations to a site. Those runs are left out. Many starts force it into tight places, so that share isn't a likelihood. Such a reaction could hold it more tightly, or carry it through in another form. A path also has to go round any hop in which it reacts, which can make the barrier far higher.", "Across cell 1's highest top the gas's centre moves only 0.1 Å, so there it only turns or shifts, and a lower path may avoid that.", "At cell 1's highest top, no saddle was accepted, and the energy was still rising along the proposed direction, so that value could be too low or too high.", "The search in cell 1 stopped at its limit, so a lower path is more likely to have been missed there.", "The search in cell 2 stopped at its limit, so a lower path is more likely to have been missed there.", "The search in cell 3 stopped at its limit, so a lower path is more likely to have been missed there.", "Across cell 4's highest top the gas's centre moves only 0.7 Å, so there it only turns or shifts, and a lower path may avoid that.", "At cell 4's highest top, the film has settled 0.22 eV below its first form, even with the gas taken out, so that energy counts from the settled film.", "The search in cell 4 stopped at its limit, so a lower path is more likely to have been missed there.", "At cell 5's lowest site, the film has settled 0.14 eV below its first form, even with the gas taken out, so that energy counts from the settled film."]}, "run_times": ["r²SCAN+rVV10 relaxation and vibrations of the free gas, in VASP (4 atoms): 650 s on 16 vCPUs (Intel Xeon).", "single points in r²SCAN+rVV10, then rev-vdW-DF2, then r²SCAN, then PBE0-D3(BJ), in VASP, 18 runs (4 to 128 atoms): 165 to 1,935 s each on 16 vCPUs (AMD EPYC, Intel Xeon).", "r²SCAN+rVV10 relaxation of the film alone, in VASP, 10 runs (124 atoms): 172 to 469 s each on 16 vCPUs (AMD EPYC, Intel Xeon).", "the search for sites and paths with the learned potential PET-MAD-S 1.6, 5 runs (128 atoms): 10,406 to 10,982 s each on 16 vCPUs (AMD EPYC, Intel Xeon).", "r²SCAN+rVV10 relaxation of the gas at a site, in VASP, 11 runs (128 atoms): 168 to 356 s each on 16 vCPUs (AMD EPYC, Intel Xeon).", "r²SCAN+rVV10 search for the saddle at a top, in VASP, 41 runs (128 atoms): 253 to 2,008 s each on 16 vCPUs (AMD EPYC, Intel Xeon).", "r²SCAN+rVV10 relaxations from both sides of the highest top, in VASP, 7 runs (128 atoms): 724 to 1,887 s each on 16 vCPUs (AMD EPYC, Intel Xeon).", "single points in r²SCAN+rVV10, in VASP, 10 runs (124 atoms): 175 to 277 s each on 16 vCPUs (AMD EPYC, Intel Xeon).", "r²SCAN+rVV10 vibrations of the gas in the held film, in VASP, 10 runs (128 atoms): 937 to 2,016 s each on 16 vCPUs (AMD EPYC, Intel Xeon)."]}